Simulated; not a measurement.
{"formula": "Y3BiO3", "space_group": "C2/m", "property": "point defect", "of": {"defect": "interstitial Y"}, "method": {"name": "r²SCAN supercell at one k-point, searched from several starting structures in PBEsol, corrected for its size, and set against HSE06's band edges", "program": "VASP 6.6.1, with our DFT code for the band edges and the permittivity, and pydefect 0.10.1 for the correction"}, "notes": ["Charges from +3 to −3 were calculated, in a supercell of 70 atoms whose images lie 11.7 Å apart. There, at one mean-value k-point, away from Γ, VASP relaxed 18 defect structures with PBEsol, and then, with r²SCAN, the best at each charge that the defect held. A relaxation stops, often at its first step in the second functional, once it is predicted to gain under 4 meV more in the first or 8 meV in the second, and that gain is counted. One that runs out of steps may have up to 50 meV left. The size correction (after Kumagai and Oba) uses a static permittivity of 21 to 29 by axis.", "O₂ is taken as no richer than at 1000 K and 1 bar, and all else is at 0 K."], "caution": "Some of these results are doubtful; see the notes after them.", "structure": {"cell": {"a": 13.114, "b": 3.897, "c": 11.737, "beta": 118.43}, "sites": [["Y", "4i", 0.1221, 0, 0.4403], ["Y", "4i", 0.1291, 0, 0.9038], ["Y", "4i", 0.3459, 0, 0.795], ["Bi", "4i", 0.3815, 0, 0.3197], ["O", "4i", 0.0623, 0, 0.1911], ["O", "4i", 0.3108, 0, 0.5922], ["O", "4i", 0.3374, 0, 0.9857]], "relaxed_in": "r²SCAN", "starting_structure": "a guess, made by putting other elements into another crystal's structure, and relaxing or resizing it with learned potentials"}, "values": {"host_band_gap_eV": 0.71, "transition_levels": [{"charges": "0/-1", "above_valence_band_eV": 0.1, "below_conduction_band_eV": 0.61}, {"charges": "-1/-2", "above_valence_band_eV": 0.14, "below_conduction_band_eV": 0.58}], "formation_energy_with_fermi_level_at_valence_band_top_eV": {"+3": 5.65, "+2": 5.32, "+1": 5.11, "0": 4.79, "-1": 4.89, "-2": 5.03, "-3": 5.74}, "formation_energy_with_fermi_level_in_mid_gap_eV": 4.31, "growth_for_these_energies": {"favours_the_defect": "most", "chemical_potentials_from_elements_at_0_K_eV": {"Y": -0.08}, "in_equilibrium_with": ["the phases into which the crystal would decompose, in its place", "solid YBi from the Materials Project", "solid Y₅Bi₃ from the Materials Project"]}, "opposite_growth": {"chemical_potentials_from_elements_at_0_K_eV": {"Y": -1.33}, "in_equilibrium_with": ["the phases into which the crystal would decompose, in its place", "solid YBi from the Materials Project", "solid Y₂O₃ from the Materials Project", "solid Y₂BiO₂ from the Materials Project"], "adds_to_formation_energy_eV": 1.25}, "unpaired_electrons": {"0": 1, "-1": 2, "-2": 1}}, "ground_state": {"method": "r²SCAN", "program": "our DFT code", "energy_above_hull_meV_per_atom": 36, "magnetic_order": "none"}, "notes_on_the_results": {"notes": ["Aligned by the mean electrostatic potential, HSE06's valence-band top lies 0.10 eV below r²SCAN's, and its conduction-band bottom 0.16 eV above r²SCAN's, whose gap is 0.45 eV with the supercell's settings. These values leave out spin–orbit coupling, which hardly changes the ground state's gap. Unless it is said below, a deep level stays put while those edges move, so its depth changes by that edge's shift.", "No positive state was found to be stable in the gap (though the crossing (+1/0) lies only 0.32 eV inside the valence band).", "At a charge of 0, with one unpaired electron and 79% of the atoms' spin on three Y, it has 4 O at 2.18 to 2.36 Å. At a charge of −1, with two unpaired electrons and 40% of the atoms' spin on one Y, it has 5 O at 2.30 to 2.70 Å. At a charge of −2, with one unpaired electron and 57% of the atoms' spin on three Y, it has 4 O at 2.20 to 2.33 Å.", "At a charge of +1 it or the atoms near it can rearrange, but the best such structure that was found misses being stable by 0.32 eV where it comes nearest: it has 4 O at 2.16 to 2.34 Å, and one Y atom has moved 1.1 Å away from it.", "These energies put the crystal 36 meV per atom above its competing phases of other formulas, so it is taken as level with them, which narrows the chemical potentials' range or fixes them. From its element at 0 K, whatever else that would form, it costs 0.08 eV less.", "At a charge of +1 at least one starting structure didn't settle, or rearranged the whole cell, and is left out. Not every starting structure settled in the search for a distortion that traps a hole at a charge of −3, so a lower state at a charge of −2 may have been missed.", "The charge −1 is stable by only 0.02 eV, which is within this method's error, so it may not be stable at all. Each charge's spin was chosen at a k-point that splits degenerate levels, and in PBEsol unless another came close there, so a higher one may be the true one. Only its likeliest places were calculated, so a lower one may have been missed. Only the nearest neighbours are listed, so longer bonds may be left out. Where Y has a partly filled d shell, its levels are less sure, since r²SCAN misplaces such a shell.", "The remaining notes are on the crystal's structure and ground state.", "In r²SCAN, a gap as narrow as this crystal's is often half the real one, or less."], "on_the_method": {"known_error": "This sort of defect wasn't checked systematically, but donors' levels deeper than 0.1 eV were 0.4 eV from measured ones on average, and anion vacancies' 0.6 eV; formation energies were 0.5 eV off for Schottky and Frenkel pairs, nearly all in halides, and a like calculation of neutral oxygen vacancies was 0.8 eV off."}}, "run_times": {"this_property": ["Our DFT code, r²SCAN single point (14 atoms, 36 k-points): 9 s on 4 vCPUs (AMD EPYC).", "Our DFT code, HSE06 single point with band energies, 2 runs (14 atoms, 81 k-points): 3.1 min (bands at 3 k-points) and 4.1 min (bands at 1 k-point) on 16 vCPUs (AMD EPYC).", "Our DFT code, r²SCAN single point with band energies (14 atoms, 100 k-points, bands at 4 k-points): 19 s on 4 vCPUs (AMD EPYC).", "Our DFT code, r²SCAN DFPT Γ-point phonons, permittivity and Born charges with their ground state (14 atoms, 108 k-points, 192-point k-mesh for the density and further k-points of its own for the field's response): 4.4 min on 16 vCPUs (AMD EPYC).", "pydefect, finite-size charge corrections, 23 runs: 2 to 3 s each on 4 vCPUs, summing to 51 s.", "Its runs, timed or not, include those on the perfect crystal, and any on an element, but not those behind its hull of competing phases."]}}